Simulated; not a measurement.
{"formula": "Hf3ZrN2", "space_group": "C2/m", "property": "electric field gradients and quadrupole couplings", "method": {"name": "r²SCAN", "program": "dft", "known_error": "In our tests on 74 crystals, 83 quadrupole couplings of various elements lay typically 10% from the measured ones, and within 25% four times in five, though small ones can be far off."}, "notes": ["The gradients are for atoms at rest. Vzz is the tensor's principal value of largest size. A coupling is the size of eQVzz/h, for the isotope's tabulated quadrupole moment Q (Stone, IAEA, INDC(NDS)-0833, 2021). A site's number counts its element's sites in the structure's order.", "Spin–orbit coupling is left out, which can move the gradients at and beside Hf. In our tests it moved some heavy elements' by next to nothing, and Bi's in Bi₂Se₃ by over half."], "caution": "Some of these results are doubtful; see the notes after them.", "structure": {"cell": {"a": 11.806, "b": 3.243, "c": 11.224, "beta": 118.53}, "sites": [["Hf", "4i", 0.1273, 0, 0.4808], ["Hf", "4i", 0.1282, 0, 0.9802], ["Hf", "4i", 0.3719, 0, 0.2697], ["Zr", "4i", 0.3751, 0, 0.772], ["N", "4i", 0.2492, 0, 0.8762], ["N", "4i", 0.2527, 0, 0.3787]], "relaxed_in": "r²SCAN", "starting_structure": "a calculated one from the Alexandria database"}, "values": {"sites": {"Hf1": {"Vzz_1e21_V_per_m2": -4.06, "asymmetry": 0.62, "isotope": "177Hf", "quadrupole_coupling_size_MHz": 330, "highest_NQR_line_MHz": 67.9}, "Hf2": {"Vzz_1e21_V_per_m2": -4.07, "asymmetry": 0.05, "isotope": "177Hf", "quadrupole_coupling_size_MHz": 332, "highest_NQR_line_MHz": 71.1}, "Hf3": {"Vzz_1e21_V_per_m2": 1.62, "asymmetry": 0.95, "isotope": "177Hf", "quadrupole_coupling_size_MHz": 132, "highest_NQR_line_MHz": 25.5}, "Zr": {"Vzz_1e21_V_per_m2": 1.08, "asymmetry": 0.67, "isotope": "91Zr", "quadrupole_coupling_size_MHz": 4.6, "highest_NQR_line_MHz": 1.29}, "N1": {"Vzz_1e21_V_per_m2": -0.45, "asymmetry": 0.46, "Vzz_axis": "at 42° to its shortest bond (to Hf)", "isotope": "14N", "quadrupole_coupling_size_MHz": 0.222, "highest_NQR_line_MHz": 0.192}, "N2": {"Vzz_1e21_V_per_m2": -0.31, "asymmetry": 0.54, "Vzz_axis": "at 53° to its shortest bond (to Hf)", "isotope": "14N", "quadrupole_coupling_size_MHz": 0.151, "highest_NQR_line_MHz": 0.133}}}, "ground_state": {"method": "r²SCAN", "program": "dft", "energy_above_hull_meV_per_atom": 9, "magnetic_order": "none"}, "notes_on_the_results": {"notes": ["At N2, a coarser mesh of k-points changes the gradient by 5%.", "By Löwdin's projections, N1's p orbital along the axis of Vzz holds 1.40 electrons, and the two across it 1.40 each on average; N2's p orbital along the axis of Vzz holds 1.40 electrons, and the two across it 1.40 each on average. These counts move charge from anions to cations, so they compare only between sites with like neighbours, and to about 0.03 electron. In our tests an imbalance of under 0.2 electron followed the gradient poorly.", "At Hf1, Hf2, Hf3 and Zr, a coarser mesh of k-points may change the gradient by up to a quarter, or by 0.04 × 10²¹ V/m² where it is small.", "Where the asymmetry is near 1, Vzz's sign and axis say little."]}, "run_times": {"this_property": ["r²SCAN single point with electric field gradients, 2 runs (12 atoms): 17 s (525 k-points) and 35 s (1,152 k-points) on 16 vCPUs (AMD EPYC).", "r²SCAN single point (12 atoms, 525 k-points): 39 s on 16 vCPUs (AMD EPYC).", "Together these used 24 vCPU-minutes."]}}